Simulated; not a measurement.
{"formula": "PdGeSeS2", "space_group": "C2/m", "property": "point defect", "of": {"defect": "Al on Ge's site"}, "method": {"name": "HSE06 supercell at one k-point, with the atoms held where r²SCAN+rVV10 left them after a search in PBEsol, and corrected for its size", "program": "VASP 6.6.1, with our DFT code for the band gap and the permittivities, and pydefect 0.10.1 for the correction"}, "notes": ["Charges from +1 to −1 were calculated, in a supercell of 50 atoms whose images lie 10.1 Å apart. There, at one mean-value k-point, away from Γ, VASP relaxed nine defect structures with PBEsol, and then, with r²SCAN+rVV10, the best at each charge that the defect held. A relaxation stops, often at its first step in the second functional, once it is predicted to gain under 4 meV more in the first or 8 meV in the second, and that gain is counted. One that runs out of steps may have up to 50 meV left. The size correction (after Kumagai and Oba) uses a static permittivity of 6.4 to 11.7 by axis.", "This method has missed carriers that trap themselves on low-spin Co in its oxides, so it may miss one on Pd here, and a level near a band edge may in truth be deeper.", "Only the nearest neighbours are listed, so longer bonds may be left out.", "The remaining notes are on the crystal's structure and ground state.", "The gap in r²SCAN+rVV10 is typically 20 to 30% too narrow, by our tests."], "caution": "Some of these results are doubtful; see the notes after them.", "values": {"host_band_gap_eV": 2.04, "stable_charges": [0, -1], "transition_levels": [{"charges": "0/-1", "above_valence_band_eV": null, "below_conduction_band_eV": null}]}, "structure": {"cell": {"a": 14.324, "b": 3.502, "c": 9.364, "beta": 107.33}, "sites": [["Pd", "4i", 0.1174, 0, 0.4823], ["Ge", "4i", 0.4152, 0, 0.1904], ["Se", "4i", 0.4118, 0, 0.7071], ["S", "4i", 0.1294, 0, 0.9646], ["S", "4i", 0.3251, 0, 0.3476]], "relaxed_in": "r²SCAN+rVV10", "starting_structure": "a calculated one from the Open Quantum Materials Database"}, "ground_state": {"method": "r²SCAN+rVV10", "program": "our DFT code", "energy_above_hull_meV_per_atom": 2, "magnetic_order": "none"}, "notes_on_the_results": {"notes": ["VASP then ran HSE06 on three of the defect's structures and on the perfect cell, with the atoms held. Those are the states that were stable in r²SCAN or might become so, and the hybrid hasn't tested any other charge. The valence-band top is the perfect cell's highest level, moved by r²SCAN's step from its k-point to the true top, and the gap of 2.0 eV is HSE06's by our DFT code.", "A carrier is widely spread in the hybrid. In so small a cell its exchange with itself and the size correction then make its level too deep, so that isn't settled. In our tests such acceptors came out 0.15 to 0.35 eV deeper than measured.", "As the Fermi level rises through the gap, the defect's charge goes from 0 to −1. (0/−1) isn't settled, and came out 0.28 eV above the valence-band top and 1.76 eV below the conduction-band bottom. No positive state was found to be stable in the gap (though the crossing (+1/0) lies only 0.27 eV inside the valence band).", "Counting from the valence-band top, the study from r²SCAN+rVV10's energies, in the same gap, has (0/−1) at 0.14 eV.", "At a charge of −1, it has 3 S at 2.23 to 2.26 Å and 1 Se at 2.39 Å, where Ge had 3 S at 2.24 Å and 1 Se at 2.38 Å. At a charge of 0, with one unpaired electron, it has 3 S at 2.24 Å and 1 Se at 2.41 Å, where Ge had 3 S at 2.24 Å and 1 Se at 2.38 Å.", "At a charge of 0 a carrier has a wide orbital, which in so small a cell gains up to 0.12 eV too much by exchange with itself, so it may be bound that much less."], "on_the_method": {"known_error": "Only two deep acceptors' levels were checked, which were 0.06 and 0.13 eV deeper than measured."}}, "run_times": {"this_property": ["Our DFT code, r²SCAN single point, 2 runs (10 atoms): 11 s (60 k-points) and 23 s (225 k-points) on 4 vCPUs (AMD EPYC).", "Our DFT code, r²SCAN single point with band energies (10 atoms, 60 k-points, bands at 104 k-points): 9 s on 16 vCPUs (AMD EPYC).", "Our DFT code, r²SCAN single point with band energies, 2 runs (10 atoms, 60 k-points): 13 s (bands at 26 k-points) and 16 s (bands at 32 k-points) on 4 vCPUs (AMD EPYC).", "Our DFT code, HSE06 single point with band energies (10 atoms, 60 k-points, bands at 5 k-points): 2.2 min on 16 vCPUs (Intel Xeon).", "Our DFT code, r²SCAN single point with band energies (10 atoms, 96 k-points, bands at 4 k-points): 10 s on 4 vCPUs (Intel Xeon).", "Our DFT code, r²SCAN DFPT Γ-point phonons, permittivity and Born charges with their ground state (10 atoms, 60 k-points, further k-points of its own for the field's response): 56 s on 16 vCPUs (Intel Xeon).", "pydefect, finite-size charge corrections, 14 runs: 2 to 3 s each on 4 vCPUs (Intel Xeon), summing to 32 s.", "Its runs, timed or not, include those on the perfect crystal, and the semilocal search for the defect's structures."]}}